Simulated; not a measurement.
{"formula": "MgGaAlTe4", "space_group": "I-4", "property": "band gap", "method": {"name": "HSE06, without phonons or spin–orbit coupling, but for the values that name the coupling", "program": "dft", "known_error": "In our tests on 150 semiconductors to which it gave 1 to 4 eV, HSE06 missed the measured gap by 0.3 eV on average, and was up to about 1 eV too narrow in ionic ones."}, "notes": ["The change that spin–orbit coupling makes to the gap is from HSE06 made self-consistent with it.", "In our tests on 16 gaps under 4 eV, HSE06 with the coupling was 0.2 eV narrower than measured on average, and it can be 1 eV narrower in an ionic crystal.", "Coordinates of k are in the reciprocal axes of the conventional cell."], "values": {"band_gap_eV": 2.25, "gap_type": "indirect", "valence_top_at": "Γ", "conduction_bottom_at": "zone-boundary point k = (0, 0, 1)", "least_direct_gap_eV": 2.74, "least_direct_gap_at": "zone-boundary point k = (0.5, 0.5, 0)", "band_gap_with_spin_orbit_eV": 1.97, "least_direct_gap_with_spin_orbit_eV": 2.45}, "structure": {"cell": {"a": 6.183, "c": 11.766}, "sites": [["Mg", "2a", 0, 0, 0], ["Ga", "2c", 0, 0.5, 0.25], ["Al", "2b", 0, 0, 0.5], ["Te", "8g", 0.2291, 0.2472, 0.6358]], "relaxed_in": "r²SCAN+rVV10", "starting_structure": "a calculated one from the Open Quantum Materials Database"}, "ground_state": {"method": "r²SCAN+rVV10", "program": "dft", "energy_above_hull_meV_per_atom": 2, "band_gap_eV": 1.78, "band_gap_with_spin_orbit_eV": 1.53, "magnetic_order": "none"}, "run_times": {"this_property": ["HSE06 single point with band energies, 2 runs (7 atoms): 14 s (16 k-points, bands at 1 k-point) and 26 s (4×4×4 k-mesh, bands at 2 k-points) on 16 vCPUs (AMD EPYC).", "HSE06+SOC single point with band energies (7 atoms, 16 k-points, bands at 1 k-point): 88 s on 16 vCPUs (AMD EPYC).", "Together these used 34 vCPU-minutes."]}}